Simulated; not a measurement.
{"formula": "HgZnSe2", "space_group": "Pmn2_1", "property": "spontaneous polarisation and its reversal", "method": {"name": "r²SCAN+rVV10, by the Berry phase along a path from a relaxed non-polar structure, at 0 K", "program": "The DFT code, with our own scripts for that structure, the path, the branch and the barrier", "known_error": "The error of these figures isn't known, since our tests against measurement counted no such run."}, "notes": ["Of four far references that were found, DFT was given only the two that a learned potential, PET-OMat, chose after relaxing each itself. No value here is the potential's.", "References were sought only in the crystal's primitive cell. An antipolar order that needs a larger cell wasn't tried, and could lie far lower, even below the crystal.", "The search can miss a real ferroelectric, as in our tests it did NaNO₂, which reverses by turning its groups.", "Spin–orbit coupling, which the path leaves out, may narrow the gap along it, and if it closes the gap the polarisation doesn't hold."], "caution": "Some of these results are doubtful; see the notes after them.", "values": {"spontaneous_polarisation_μC_per_cm2": null, "switching_barrier_upper_bound_meV_per_atom": null, "polar_well_depth_upper_bound_meV_per_atom": null, "ideal_switching_field_upper_bound_MV_per_cm": null}, "structure": {"cell": {"a": 4.133, "b": 8.349, "c": 5.893}, "sites": [["Hg", "2a", 0, 0.1431, 0], ["Zn", "2a", 0, 0.6184, 0.0017], ["Se", "2a", 0, 0.3952, 0.7301], ["Se", "2a", 0, 0.864, 0.7813]], "relaxed_in": "r²SCAN+rVV10", "starting_structure": "a calculated one from the Alexandria database"}, "ground_state": {"method": "r²SCAN+rVV10", "program": "dft", "energy_above_hull_meV_per_atom": 24, "magnetic_order": "none"}, "notes_on_the_results": {"notes": ["Those differ slightly, which adds to the error of any difference between the runs, and can by itself fail a check.", "This run failed a check, so its figures are only in these notes, as calculated, and aren't given as values. The route that was found is so long and so high that it says little of the crystal's own polarisation.", "The polarisation came out as 1.2 μC/cm², along −c. The polarisation is the change from the reference, a non-polar structure halfway to the reversed crystal, on the one branch that the Berry phase follows over 11 points of a path from there to the crystal, which are interpolated and not relaxed. It is the charge that this route carries, and one that moves other atoms, or turns whole molecules, can give another size or the opposite sign.", "Relaxed with its symmetry held, the reference has space group Pnnm, and came out 153 meV per atom above the crystal.", "With its own axes and origin, it has a = 6.548 Å, b = 7.466 Å and c = 3.791 Å, with Hg at 2a (0, 0, 0), Zn at 2c (0, 0.5, 0) and Se at 4g (0.3209, 0.1764, 0).", "From the reference to the crystal, the crystal's sites move along the polarisation by Hg +0.03, Zn +0.02, Se1 −0.27 and Se2 +0.27 Å, measured from the mean of the Se atoms. The largest shift in any direction is 1.51 Å, of Zn.", "Barrier to reversal: at most 335 meV per atom, at 44% of the way from the crystal to the reference. The points between the two are interpolated and not relaxed, so the hump may be far smaller or absent on a better path, and another route could be easier. Without the hump, the barrier would be the reference's own height.", "No switching field is given, since the polarisation, as interpolated over 8 even steps, grows only slowly along part of the path, or falls there.", "The path has a gap at every point that was calculated, and the reference's is 0.70 eV.", "The search found only far references, which take a large shear, or a shift of over 1.2 Å for some atom or 0.56 Å as a root mean square. A real crystal may well not switch by so long a route.", "A path with a barrier of over 300 meV per atom doesn't show that a field could reverse the crystal.", "The remaining notes are on the crystal's structure and ground state.", "Another structure of this formula, one from Alexandria in space group I-42d, lies 7 meV per atom below the crystal.", "In r²SCAN+rVV10, a gap as narrow as this crystal's is often half the real one, or less."]}, "run_times": {"this_property": ["The learned potential PET-OMat, screening of polarisation-switching paths (8 atoms, 4 paths): 19 s on 4 vCPUs (AMD EPYC).", "r²SCAN+rVV10 relaxation, 7 runs (8 atoms): from 11 s (108 k-points, 5 steps) to 25 s (210 k-points, 10 steps) on 16 vCPUs (AMD EPYC), summing to 1.9 min.", "r²SCAN+rVV10 single point with band energies (8 atoms, 120 k-points, bands at 199 k-points): 12 s on 16 vCPUs (AMD EPYC).", "r²SCAN+rVV10 single point with band energies, 2 runs (8 atoms, 120 k-points): 13 s (bands at 15 k-points) and 13 s (bands at 9 k-points) on 4 vCPUs (AMD EPYC).", "r²SCAN+rVV10 single point with Berry-phase polarisation (8 atoms, 270 k-points): 28 s on 16 vCPUs (AMD EPYC).", "r²SCAN+rVV10 single point with Berry-phase polarisation, 9 runs (8 atoms, 270 k-points): 9 to 13 s each on 16 vCPUs (AMD EPYC), summing to 99 s.", "r²SCAN+rVV10 single point with Berry-phase polarisation (8 atoms, 270 k-points): 25 s on 4 vCPUs (AMD EPYC).", "Together these used 72 vCPU-minutes."]}}